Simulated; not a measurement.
{"material": "amorphous Hf₅₄Si₃₀Lu₁₆ oxide", "family": "amorphous high-κ oxides", "design": {"base": "Hf", "second": "Si", "second_percent": 30, "third": "Lu", "third_percent": 16, "fourth": null, "fourth_percent": 0, "nitrogen": 0}, "nominal_atomic_percent": {"Hf": 18.49, "Lu": 5.48, "O": 65.75, "Si": 10.27}, "method": "One cell of this glass, which learned potentials quenched from the melt and DFT then relaxed. One cell's values scatter about the glass's. Springs kept the hot anions from pairing. So fast a quench leaves more disorder than a real glass has, and the composition may really crystallise or unmix. VASP then calculated the cells in r²SCAN+rVV10 at one k-point, without spin. A cell counts as relaxed if no force is over 0.15 eV/Å. A learned potential proposes how the ions follow a strain or a field, and directions in which it slides are pinned. That can leave one cell's modulus a fifth too high. The moduli are Voigt's averages, an upper bound. Neighbours are counted within 1.32 times the cation's usual distance to its three nearest anions, and their means are over the cations. The mean bond length averages each kind of bond's median. The formation energy is from the elements' crystals and molecules, whose runs had their own cutoff and k-meshes, with no correction. The electrons' responses are plain r²SCAN's. The spectrum is of independent electrons on a finer mesh, with the empty bands raised by HSE06's shift. Tauc's line is fitted where α is 30,000 to 200,000 per cm, and no gap is given where it ends well below the cells' lowest transitions. The index is at 633 nm, from ε∞ in a finite field, with that spectrum's dispersion.", "check_against_measurements": {"summary": "Against measurements on dense films and bulk glasses of oxides and oxynitrides, this method's mean error, and its root-mean-square error in a change, were: density 1% low and 5% (45 cases); Young's modulus 18% low and 21% (29 cases); index 1% high and 3% (34 cases); dielectric constant κ 3% low and 37% (76 cases); Tauc gap 13% low and 23% (31 cases, and 1 with no value). Over amorphous materials of all sorts, they were 1% high and 2% for 50 bond lengths, and 1% high and 13% for 53 coordination numbers. No formation energy or thermal conductivity was compared.", "properties": {"density": {"bar": "met", "least_change_taken_as_resolved": "12%"}, "Young's modulus": {"bar": "missed, with an error in a change of 21% (23% among films), against a bar of 11% and 64% for predicting no change", "least_change_taken_as_resolved": "26%"}, "refractive index": {"bar": "missed, with an error in a change of 4.1% among films, against a bar of 3.5% and 19% for predicting no change", "least_change_taken_as_resolved": "7%"}, "dielectric constant κ": {"bar": "missed, with an error in a change of 37% (45% among films), against a bar of 15% and 90% for predicting no change", "least_change_taken_as_resolved": "57%"}, "Tauc gap": {"bar": "missed, with an error in a change of 23%, against a bar of 9% and 39% for predicting no change", "least_change_taken_as_resolved": "26%"}, "mean bond length": {"bar": "missed, with an error in a change of 2.7% among films, against a bar of 2% and 22% for predicting no change", "least_change_taken_as_resolved": "4%"}, "mean coordination number": {"bar": "missed, with an error in a change of 13% (15% among films), against a bar of 10% and 69% for predicting no change", "least_change_taken_as_resolved": "17%"}}}, "atoms_in_the_cell": {"Hf": 19, "Lu": 6, "O": 67, "Si": 10}, "density_g_per_cm3": 7.596, "youngs_modulus_gpa": 110.766, "mean_coordination": 5.686, "mean_bond_length_angstrom": 2.034, "formation_energy_ev_per_atom": -3.513, "static_dielectric_constant": 15.652, "refractive_index": 1.928, "tauc_gap_ev": 5.723, "bulk_modulus_gpa": 107.305, "shear_modulus_gpa": 41.705, "electronic_dielectric_constant": 3.629, "hse06_gap_between_levels_at_gamma_ev": 5.831, "failures": [], "structure_from_the_learned_potential": {"cubic_cell_side_angstrom": 10.83, "positions_angstrom": {"Hf": [[3.436, 10.329, 3.757], [9.878, 4.28, 3.414], [2.284, 2.545, 4.989], [0.362, 9.97, 4.712], [1.1, 6.61, 4.35], [8.042, 3.158, 8.182], [4.988, 4.512, 10.374], [5.841, 8.149, 9.857], [5.423, 10.815, 1.535], [2.798, 5.225, 6.988], [8.087, 5.43, 10.782], [3.104, 8.395, 6.271], [10.713, 7.6, 1.374], [0.115, 9.519, 8.194], [4.072, 4.97, 4.147], [8.642, 6.986, 4.845], [2.787, 2.809, 1.421], [0.12, 5.66, 9.113], [8.182, 7.736, 7.858]], "Lu": [[6.611, 9.819, 5.071], [2.424, 9.936, 0.537], [3.761, 7.018, 1.547], [5.917, 5.436, 7.209], [5.869, 2.243, 5.144], [0.921, 2.346, 8.778]], "O": [[4.376, 6.172, 5.819], [8.781, 10.56, 10.821], [5.899, 0.435, 6.585], [3.307, 7.244, 7.999], [3.698, 1.022, 5.58], [9.441, 0.417, 2.578], [0.353, 10.098, 1.058], [9.05, 8.619, 1.757], [6.642, 9.923, 9.432], [10.18, 5.601, 4.97], [3.328, 3.099, 3.312], [8.567, 2.823, 3.262], [3.677, 9.895, 7.497], [6.788, 3.431, 6.692], [1.573, 8.898, 9.415], [0.183, 0.439, 8.872], [0.632, 3.855, 10.341], [2.009, 4.661, 5.049], [7.928, 6.146, 6.584], [2.091, 8.75, 4.338], [7.527, 6.559, 1.605], [2.379, 1.63, 10.298], [1.151, 9.514, 6.506], [4.402, 10.776, 10.498], [1.662, 0.568, 4.059], [10.212, 7.358, 8.141], [9.395, 4.212, 1.211], [5.327, 6.111, 2.881], [8.169, 8.632, 6.03], [1.798, 7.975, 1.301], [1.264, 1.905, 6.659], [4.213, 4.748, 8.491], [7.72, 7.242, 9.842], [3.768, 8.269, 10.368], [1.21, 4.444, 7.883], [9.219, 4.555, 9.162], [4.684, 2.487, 10.762], [9.728, 2.676, 7.206], [8.011, 5.358, 3.631], [7.857, 1.401, 8.99], [3.369, 0.836, 1.886], [5.304, 6.415, 10.809], [0.024, 6.037, 2.595], [6.397, 8.962, 1.176], [4.534, 9.108, 5.072], [8.893, 9.708, 8.352], [6.787, 4.498, 9.296], [3.933, 9.253, 2.091], [5.897, 3.939, 3.744], [5.317, 0.205, 3.539], [0.833, 3.237, 2.043], [10.065, 0.466, 5.681], [7.045, 1.094, 1.804], [1.697, 6.85, 6.249], [10.028, 6.458, 10.781], [4.089, 1.503, 8.258], [7.534, 0.864, 4.461], [6.074, 7.531, 7.966], [7.319, 8.203, 3.635], [10.356, 8.145, 4.29], [2.788, 6.276, 3.292], [0.056, 2.864, 4.698], [3.491, 4.609, 0.95], [1.862, 6.33, 9.896], [6.637, 4.369, 1.165], [3.97, 3.573, 5.878], [10.249, 1.756, 0.413]], "Si": [[4.341, 0.437, 7.015], [8.118, 1.312, 3.017], [7.55, 8.128, 2.016], [2.62, 7.64, 9.403], [10.55, 1.963, 6.025], [9.916, 0.249, 1.006], [8.049, 10.682, 9.393], [6.621, 5.094, 2.67], [3.949, 1.356, 9.863], [10.636, 3.287, 0.764]]}}, "structure_relaxed_by_dft": {"cubic_cell_side_angstrom": 10.82, "positions_angstrom": {"Hf": [[3.438, 10.303, 3.749], [9.875, 4.274, 3.43], [2.265, 2.541, 4.966], [0.357, 9.957, 4.661], [1.119, 6.602, 4.347], [8.042, 3.17, 8.171], [4.994, 4.509, 10.357], [5.823, 8.158, 9.835], [5.412, 10.801, 1.527], [2.792, 5.197, 6.982], [8.09, 5.43, 10.769], [3.099, 8.377, 6.266], [10.684, 7.59, 1.446], [0.101, 9.497, 8.156], [4.071, 4.97, 4.132], [8.65, 6.98, 4.825], [2.796, 2.808, 1.428], [0.131, 5.665, 9.137], [8.187, 7.729, 7.849]], "Lu": [[6.612, 9.803, 5.083], [2.403, 9.927, 0.523], [3.741, 6.985, 1.516], [5.914, 5.435, 7.191], [5.838, 2.246, 5.134], [0.914, 2.343, 8.781]], "O": [[4.358, 6.176, 5.811], [8.78, 10.564, 10.804], [5.872, 0.433, 6.599], [3.317, 7.232, 7.989], [3.687, 1.037, 5.565], [9.432, 0.418, 2.596], [0.343, 10.077, 1.096], [9.002, 8.628, 1.718], [6.621, 9.94, 9.445], [10.177, 5.607, 4.978], [3.346, 3.095, 3.316], [8.552, 2.827, 3.268], [3.62, 9.899, 7.488], [6.795, 3.44, 6.674], [1.563, 8.892, 9.389], [0.169, 0.428, 8.843], [0.656, 3.864, 10.364], [2.007, 4.654, 5.031], [7.933, 6.146, 6.574], [2.089, 8.735, 4.327], [7.508, 6.544, 1.605], [2.36, 1.601, 10.319], [1.125, 9.47, 6.466], [4.391, 10.763, 10.475], [1.661, 0.564, 4.044], [10.21, 7.358, 8.157], [9.387, 4.207, 1.222], [5.326, 6.124, 2.876], [8.245, 8.632, 6.007], [1.771, 7.954, 1.292], [1.28, 1.893, 6.658], [4.211, 4.737, 8.484], [7.709, 7.239, 9.825], [3.761, 8.273, 10.352], [1.196, 4.443, 7.883], [9.23, 4.552, 9.16], [4.665, 2.489, 10.751], [9.729, 2.662, 7.216], [8.017, 5.367, 3.618], [7.848, 1.418, 8.981], [3.395, 0.848, 1.901], [5.304, 6.41, 10.775], [0.064, 5.972, 2.6], [6.357, 8.933, 1.165], [4.531, 9.094, 5.081], [8.863, 9.7, 8.34], [6.787, 4.506, 9.274], [3.909, 9.248, 2.08], [5.9, 3.954, 3.73], [5.334, 0.167, 3.541], [0.843, 3.217, 2.073], [10.07, 0.441, 5.688], [7.036, 1.09, 1.809], [1.697, 6.829, 6.249], [10.022, 6.464, 10.803], [4.034, 1.522, 8.247], [7.532, 0.866, 4.474], [6.085, 7.558, 7.935], [7.306, 8.192, 3.631], [10.365, 8.122, 4.153], [2.791, 6.274, 3.289], [0.056, 2.851, 4.71], [3.509, 4.611, 0.969], [1.887, 6.316, 9.899], [6.632, 4.364, 1.147], [3.962, 3.583, 5.874], [10.258, 1.751, 0.429]], "Si": [[4.304, 0.447, 7.009], [8.106, 1.316, 3.026], [7.516, 8.12, 2.007], [2.617, 7.636, 9.385], [10.549, 1.942, 6.036], [9.901, 0.246, 1.019], [8.036, 10.686, 9.384], [6.625, 5.109, 2.653], [3.928, 1.354, 9.854], [10.636, 3.285, 0.789]]}}, "run_times": ["melt and quench on the learned potential PET-MAD-S 1.6 (with VASP's single points, to correct its pressure), 6 runs (99 to 102 atoms): 6,310 to 11,620 s each on 4 vCPUs (AMD EPYC).", "r²SCAN+rVV10 relaxation in VASP, 6 runs (99 to 102 atoms): 856 to 3,998 s each on 16 vCPUs (AMD EPYC, Intel Xeon).", "r²SCAN response to a field in VASP, 4 runs (99 to 102 atoms): 1,608 to 3,394 s each on 16 vCPUs (AMD EPYC, Intel Xeon).", "r²SCAN+rVV10 force constants in VASP, 4 runs (99 to 102 atoms): 548 to 1,101 s each on 16 vCPUs (AMD EPYC, Intel Xeon).", "r²SCAN+rVV10 elastic constants in VASP, 6 runs (99 to 102 atoms): 895 to 2,614 s each on 16 vCPUs (AMD EPYC, Intel Xeon).", "HSE06 levels in VASP, 4 runs (99 to 102 atoms): 191 to 416 s each on 16 vCPUs (AMD EPYC, Intel Xeon).", "r²SCAN optical spectrum in VASP, 4 runs (99 to 102 atoms): 502 to 800 s each on 16 vCPUs (AMD EPYC, Intel Xeon)."]}